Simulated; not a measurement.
{"formula": "La2Ni5Si4", "space_group": "Fmmm", "property": "electric field gradients and quadrupole couplings", "method": {"name": "r²SCAN", "program": "our DFT code", "known_error": "In our tests on 74 crystals, 83 quadrupole couplings of various elements lay typically 10% from the measured ones, and within 25% four times in five, though small ones can be far off."}, "notes": ["The gradients are for atoms at rest. Vzz is the tensor's principal value of largest size. A coupling is the size of eQVzz/h, for the isotope's tabulated quadrupole moment Q (Stone, IAEA, INDC(NDS)-0833, 2021). A site's number counts its element's sites in the structure's order."], "caution": "Some of these results are doubtful; see the notes after them.", "structure": {"cell": {"a": 5.533, "b": 9.836, "c": 12.83}, "sites": [["La", "8i", 0, 0, 0.3608], ["Ni", "4a", 0, 0, 0], ["Ni", "8e", 0.25, 0.25, 0], ["Ni", "8f", 0.25, 0.25, 0.25], ["Si", "16m", 0, 0.1568, 0.1289]], "relaxed_in": "r²SCAN", "starting_structure": "a calculated one from the Alexandria database"}, "values": {"sites": {"La": {"Vzz_1e21_V_per_m2": 14.3, "asymmetry": 0.2, "Vzz_axis": "along c", "isotope": "139La", "quadrupole_coupling_size_MHz": 71.0, "highest_NQR_line_MHz": 15.2}, "Ni1": {"Vzz_1e21_V_per_m2": 2.0, "asymmetry": 0.97, "isotope": "61Ni", "quadrupole_coupling_size_MHz": 7.85, "highest_NQR_line_MHz": 4.5}, "Ni2": {"Vzz_1e21_V_per_m2": -2.65, "asymmetry": 0.46, "isotope": "61Ni", "quadrupole_coupling_size_MHz": 10.4, "highest_NQR_line_MHz": 5.37}, "Ni3": {"Vzz_1e21_V_per_m2": -1.61, "asymmetry": 0.05, "isotope": "61Ni", "quadrupole_coupling_size_MHz": 6.32, "highest_NQR_line_MHz": 3.16}, "Si": {"Vzz_1e21_V_per_m2": 3.17, "asymmetry": 0.67}}}, "ground_state": {"method": "r²SCAN", "program": "our DFT code", "energy_above_hull_meV_per_atom": 85, "magnetic_order": "none"}, "notes_on_the_results": {"notes": ["The gradient at Ni1, Ni2 and Ni3 is less sure than the known error says. In our repeats of gradients over 0.3 × 10²¹ V/m² that passed our other checks, our DFT code's and VASP's sizes differed by over a quarter at 17 of 48 sites of Ni and 12 of 44 of Ir, against 4% of all others.", "At Ni1, Ni2, Ni3 and Si, a coarser mesh of k-points may change the gradient by up to a quarter, or by 0.04 × 10²¹ V/m² where it is small.", "Where the asymmetry is near 1, Vzz's sign and axis say little."]}, "run_times": {"this_property": ["Our DFT code, r²SCAN single point with electric field gradients (11 atoms, 1,296 k-points): 21 s on 16 vCPUs (AMD EPYC).", "Our DFT code, r²SCAN single point with electric field gradients (11 atoms, 500 k-points): 39 s on 4 vCPUs (Intel Xeon).", "Together these used 8.2 vCPU-minutes."]}}